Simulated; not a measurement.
{"formula": "CuCrO2", "space_group": "R-3m", "property": "the electronic and static permittivities, Born charges and optical vibrations at Γ", "method": {"name": "the dielectric response, starting from the crystal as relaxed in r²SCAN+D3", "program": "our DFT code", "run_in": "r²SCAN+D3, with HSE06's ε∞", "by_quantity": ["birefringence: HSE06, on the structure from r²SCAN+D3, of the electrons alone, at long wavelengths; in size", "electronic permittivity: HSE06, on the structure from r²SCAN+D3", "refractive index: HSE06, on the structure from r²SCAN+D3, of the electrons alone, at long wavelengths"], "in_general": "Perturbation theory gives the electronic permittivity and, except in most magnets, the Born charges. Where it can't take the ground state's functional, another stands in. Harmonic vibrations give the ions' part. Against measurements, r²SCAN's electronic permittivity was typically 5% off (HSE06's 2%), at worst 31% high or 66% low, and the top frequency 3%. Across 120 crystals, r²SCAN's static permittivity was typically 4% off below 20, and 21% above. Our DFT code gives the electrons' response and force constants. A repeat uses VASP. Our own scripts take slopes where runs give only forces or Berry phases, impose symmetry and sum rules, find the modes, and apply Gonze and Lee's formulas."}, "values": {"electronic_permittivity": "5.7 (in HSE06, on the structure from r²SCAN+D3)", "static_permittivity": 8.6, "refractive_index": "2.387 (in HSE06, on the structure from r²SCAN+D3)", "birefringence": "0.271 (in HSE06, on the structure from r²SCAN+D3)", "lowest_optical_vibration_at_Γ_in_cm⁻¹": "143 (in r²SCAN+D3)", "highest_vibration_at_Γ_without_the_longitudinal_shift_in_cm⁻¹": "708 (in r²SCAN+D3)", "highest_vibration_at_Γ_with_the_longitudinal_shift_in_cm⁻¹": 779}, "structure": {"cell": {"a": 2.943, "c": 17.115}, "sites": [["Cu", "3a", 0, 0, 0], ["Cr", "3b", 0, 0, 0.5], ["O", "6c", 0, 0, 0.1071]], "relaxed_in": "r²SCAN+D3", "starting_structure": "a measured one from the Crystallography Open Database"}, "notes_on_the_results": {"notes": ["Our DFT code calculated the vibrations at Γ and the Born charges in r²SCAN+D3, from the forces and the Berry phases with atoms moved, for the relaxed crystal, in its magnetic order and averaged over that order's domains. Perturbation theory here doesn't take that functional with spin, so the electronic permittivity is HSE06's, on the same structure. The field's k-mesh was a little too coarse. So the response is corrected by half of the change that PBEsol+U shows from that mesh to a converged one, since HSE06's electronic permittivity changed by about that share in our tests. Uncorrected, its mean is 5.60. In our tests HSE06's electronic permittivity was 5% below the measured one in MnO, and 7 to 25% below PBEsol+U's in four oxides.", "Electronic permittivity ε∞, with the ions held: 6.12 in the plane of a and b and 4.85 along c, with a mean of 5.70. Well below the gap and above the vibrations, the mean gives a refractive index of 2.387, and the birefringence is 0.271, with the lower index for a field along c.", "Born charges in e, as means over directions: Cu +0.89 (principal values +0.61, +0.61 and +1.47), Cr +3.12 (principal values +2.05, +3.65 and +3.65), O −2.01 (principal values −2.13, −2.13 and −1.76).", "Static permittivity, with the ions free and the cell held: 9.81 in the plane of a and b and 6.05 along c, with a mean of 8.55. Of the 2.86 that the ions add to the mean, 2.45 comes from the vibration at 510 cm⁻¹ (kinetic energy 67% O and 32% Cr) and 0.39 from that at 699 cm⁻¹ (78% O and 12% Cr). The polar vibrations' mean frequency, weighted by what each adds and taken over inverse squares, is 527 cm⁻¹. That leaves out those under 510 cm⁻¹, which together add only 0.02.", "Optical vibrations at Γ, without the longitudinal shift, in cm⁻¹: 143* (×2), 384*, 460 (×2), 510* (×2), 699*, 708. Those marked * are infrared-active. The lowest one's kinetic energy is 56% Cu, 33% Cr and 11% O, and the highest one's 100% O. With the field that a long polar wave brings, the highest frequency in any direction is 779 cm⁻¹, and that vibration's kinetic energy is 78% O and 13% Cr.", "For comparison, the crystal was relaxed again and calculated wholly in PBEsol, with a U of 2.8 eV on Cr, without dispersion forces. Its volume there is 1.0% larger. That gives a mean electronic permittivity of 7.63 and a static one of 10.3, with the lowest vibration at 144 cm⁻¹."], "on_the_method": {"caveats": ["Our DFT code calculated the vibrations at Γ and the Born charges in r²SCAN+D3, from the forces and the Berry phases with atoms moved, for the relaxed crystal, in its magnetic order and averaged over that order's domains. Perturbation theory here doesn't take that functional with spin, so the electronic permittivity is HSE06's, on the same structure. The field's k-mesh was a little too coarse. So the response is corrected by half of the change that PBEsol+U shows from that mesh to a converged one, since HSE06's electronic permittivity changed by about that share in our tests. Uncorrected, its mean is 5.60. In our tests HSE06's electronic permittivity was 5% below the measured one in MnO, and 7 to 25% below PBEsol+U's in four oxides."]}}, "run_times": {"this_calculation": ["Our DFT code, r²SCAN+D3 finite-difference Γ-point phonons with their ground state (16 atoms, 90 k-points, spin-polarised): 10 min on 16 vCPUs (AMD EPYC).", "Our DFT code, r²SCAN+D3 single point with Berry-phase polarisation, 13 runs (16 atoms, 150 k-points, spin-polarised): 59 s to 2.3 min each on 16 vCPUs, summing to 21 min.", "Our DFT code, HSE06 single point (16 atoms, 24 k-points, spin-polarised): 1.9 min on 16 vCPUs (AMD EPYC).", "Our DFT code, HSE06 DFPT permittivity and Born charges with their ground state (16 atoms, 24 k-points, spin-polarised): 52 min on 16 vCPUs (Intel Xeon).", "Our DFT code, PBEsol+U single point (16 atoms, 60 k-points, spin-polarised): 46 s on 4 vCPUs (Intel Xeon).", "Our DFT code, PBEsol+U single point, 2 runs (16 atoms, 240 k-points, spin-polarised): 15 to 20 s each on 16 vCPUs (AMD EPYC).", "Our DFT code, PBEsol+U single point with band energies, 6 runs (16 atoms, 240 k-points, spin-polarised): from 19 s (bands at 27 k-points) to 60 s (bands at 127 k-points) on 16 vCPUs, summing to 3.6 min.", "Our DFT code, PBEsol+U DFPT permittivity and Born charges with their ground state (16 atoms, 24 k-points, spin-polarised): 2.0 min on 16 vCPUs (Intel Xeon).", "Our DFT code, PBEsol+U DFPT permittivity and Born charges with their ground state (16 atoms, 90 k-points, 384-point k-mesh for the field's response in a reduced basis, spin-polarised): 2.8 min on 32 vCPUs (AMD EPYC).", "Our DFT code, PBEsol+U relaxation (16 atoms, 60 k-points, spin-polarised, 6 steps): 41 s on 16 vCPUs (AMD EPYC).", "Our DFT code, PBEsol+U DFPT Γ-point phonons, permittivity and Born charges with their ground state (16 atoms, 90 k-points, 384-point k-mesh for the field's response in a reduced basis, spin-polarised): 5.6 min on 32 vCPUs (AMD EPYC).", "Together these used 29 vCPU-hours."]}}